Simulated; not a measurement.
{"series": "recombinative desorption, as the site's atoms change (reaction: H* + H* → H₂(g); crystal: Ge; face: (001)-2×1; cover of the other sites: H; site: neighbouring atoms of two dimers in one row)", "what_changes": "the site's atoms", "about": "These values are gathered from the members' own records, and the series may have further members that aren't given here. A pair of members is compared in the methods that have both. The methods disagree on it if two put it in opposite orders, each by more than any stated margin, and it's otherwise too close to tell if one is within that margin. Signs are counted likewise. A percentage is null where the mean size is within the margin. Agreement between methods doesn't show that they're right.", "quantities": [{"quantity": "the barrier from the lowest earlier minimum on the surface to the saddle, in eV", "methods_and_checks": ["Plane-wave PAW DFT on slabs in the DFT code, with no zero-point terms. A learned potential proposed the structures, r²SCAN+rVV10 converged them, and any other method is a single point on those. This sort of step missed our check against measurements. Against 6 measured barriers to the desorption of H₂ from Si, Ge and diamond, and of HCl and HBr from Ge, with zero-point terms added and the lowest of our mechanisms for each, r²SCAN+rVV10 was off by 0.33 eV on average (15% of their mean size), and too high in 4. On the same structures the error was 0.34 eV (15%) in HSE06-D3(BJ), 0.43 eV (19%) in rev-vdW-DF2, 0.49 eV (21%) in RPBE. Of 8 differences over 0.3 eV between those cases, r²SCAN+rVV10 had the right sign in 8, and was off by 0.63 eV (39%) on average. Most of the references rest on desorption peaks with an assumed prefactor, and are uncertain by about 15%. The largest misses, on diamond, are each for one mechanism. RPBE has no dispersion term, so can put a state that dispersion binds, as it does a large adsorbed molecule, far too high. The methods' agreement is therefore also counted without it. A value “on a cluster” is a hybrid's on the slab, corrected to the named method on a cluster that is cut from it, and so isn't independent of that hybrid's."], "members": [{"member": "at neighbouring atoms of two dimers in one row (Ge–H and Ge–H)", "r²SCAN+rVV10": 1.66, "HSE06-D3(BJ)": 1.72, "rev-vdW-DF2": 1.33, "RPBE": 1.4, "ωB97M-V on a cluster": 2.23}, {"member": "at neighbouring atoms of two dimers in one row (Ge–H and Si–H)", "r²SCAN+rVV10": 1.99, "HSE06-D3(BJ)": 2.01, "rev-vdW-DF2": 1.64, "RPBE": 1.7, "ωB97M-V on a cluster": 2.51}, {"member": "at neighbouring atoms of two dimers in one row (Ge–H and Sn–H)", "r²SCAN+rVV10": 1.33, "HSE06-D3(BJ)": 1.47, "rev-vdW-DF2": 1.08, "RPBE": 1.15, "ωB97M-V on a cluster": 1.9}], "agreement": {"margin": 0.03, "all methods but RPBE and ωB97M-V on a cluster": {"on_each_member's_sign": {"agree": 3, "disagree": 0}, "on_each_pair's_order": {"agree": 3, "disagree": 0}}, "all methods": {"on_each_member's_sign": {"agree": 3, "disagree": 0}, "on_each_pair's_order": {"agree": 3, "disagree": 0}}, "HSE06-D3(BJ) against r²SCAN+rVV10": {"on_each_member's_sign": {"agree": 3, "disagree": 0}, "on_each_pair's_order": {"agree": 3, "disagree": 0}, "mean_difference": 0.0733, "mean_absolute_difference_as_percent_of_the_mean_size": 4.4, "mean_absolute_difference_in_changes_between_members_as_percent_of_their_mean_size": 18.2}, "rev-vdW-DF2 against r²SCAN+rVV10": {"on_each_member's_sign": {"agree": 3, "disagree": 0}, "on_each_pair's_order": {"agree": 3, "disagree": 0}, "mean_difference": -0.31, "mean_absolute_difference_as_percent_of_the_mean_size": 18.7, "mean_absolute_difference_in_changes_between_members_as_percent_of_their_mean_size": 15.2}, "RPBE against r²SCAN+rVV10": {"on_each_member's_sign": {"agree": 3, "disagree": 0}, "on_each_pair's_order": {"agree": 3, "disagree": 0}, "mean_difference": -0.243, "mean_absolute_difference_as_percent_of_the_mean_size": 14.7, "mean_absolute_difference_in_changes_between_members_as_percent_of_their_mean_size": 16.7}, "ωB97M-V on a cluster against r²SCAN+rVV10": {"on_each_member's_sign": {"agree": 3, "disagree": 0}, "on_each_pair's_order": {"agree": 3, "disagree": 0}, "mean_difference": 0.553, "mean_absolute_difference_as_percent_of_the_mean_size": 33.3, "mean_absolute_difference_in_changes_between_members_as_percent_of_their_mean_size": 7.6}}}, {"quantity": "the largest rise on the whole way from the reactants to the products, any desorption included, in eV", "methods_and_checks": ["Plane-wave PAW DFT on slabs in the DFT code, with no zero-point terms. A learned potential proposed the structures, r²SCAN+rVV10 converged them, and any other method is a single point on those. This sort of step missed our check against measurements. Against 6 measured barriers to the desorption of H₂ from Si, Ge and diamond, and of HCl and HBr from Ge, with zero-point terms added and the lowest of our mechanisms for each, r²SCAN+rVV10 was off by 0.33 eV on average (15% of their mean size), and too high in 4. On the same structures the error was 0.34 eV (15%) in HSE06-D3(BJ), 0.43 eV (19%) in rev-vdW-DF2, 0.49 eV (21%) in RPBE. Of 8 differences over 0.3 eV between those cases, r²SCAN+rVV10 had the right sign in 8, and was off by 0.63 eV (39%) on average. Most of the references rest on desorption peaks with an assumed prefactor, and are uncertain by about 15%. The largest misses, on diamond, are each for one mechanism. RPBE has no dispersion term, so can put a state that dispersion binds, as it does a large adsorbed molecule, far too high. The methods' agreement is therefore also counted without it. A value “on a cluster” is a hybrid's on the slab, corrected to the named method on a cluster that is cut from it, and so isn't independent of that hybrid's."], "members": [{"member": "at neighbouring atoms of two dimers in one row (Ge–H and Ge–H)", "r²SCAN+rVV10": 1.66, "HSE06-D3(BJ)": 1.72, "rev-vdW-DF2": 1.33, "RPBE": 1.4, "ωB97M-V on a cluster": 2.23}, {"member": "at neighbouring atoms of two dimers in one row (Ge–H and Si–H)", "r²SCAN+rVV10": 1.99, "HSE06-D3(BJ)": 2.02, "rev-vdW-DF2": 1.78, "RPBE": 1.7, "ωB97M-V on a cluster": 2.51}, {"member": "at neighbouring atoms of two dimers in one row (Ge–H and Sn–H)", "r²SCAN+rVV10": 1.33, "HSE06-D3(BJ)": 1.47, "rev-vdW-DF2": 1.08, "RPBE": 1.15, "ωB97M-V on a cluster": 1.9}], "agreement": {"margin": 0.03, "all methods but RPBE and ωB97M-V on a cluster": {"on_each_member's_sign": {"agree": 3, "disagree": 0}, "on_each_pair's_order": {"agree": 3, "disagree": 0}}, "all methods": {"on_each_member's_sign": {"agree": 3, "disagree": 0}, "on_each_pair's_order": {"agree": 3, "disagree": 0}}, "HSE06-D3(BJ) against r²SCAN+rVV10": {"on_each_member's_sign": {"agree": 3, "disagree": 0}, "on_each_pair's_order": {"agree": 3, "disagree": 0}, "mean_difference": 0.0767, "mean_absolute_difference_as_percent_of_the_mean_size": 4.6, "mean_absolute_difference_in_changes_between_members_as_percent_of_their_mean_size": 16.7}, "rev-vdW-DF2 against r²SCAN+rVV10": {"on_each_member's_sign": {"agree": 3, "disagree": 0}, "on_each_pair's_order": {"agree": 3, "disagree": 0}, "mean_difference": -0.263, "mean_absolute_difference_as_percent_of_the_mean_size": 15.9, "mean_absolute_difference_in_changes_between_members_as_percent_of_their_mean_size": 18.2}, "RPBE against r²SCAN+rVV10": {"on_each_member's_sign": {"agree": 3, "disagree": 0}, "on_each_pair's_order": {"agree": 3, "disagree": 0}, "mean_difference": -0.243, "mean_absolute_difference_as_percent_of_the_mean_size": 14.7, "mean_absolute_difference_in_changes_between_members_as_percent_of_their_mean_size": 16.7}, "ωB97M-V on a cluster against r²SCAN+rVV10": {"on_each_member's_sign": {"agree": 3, "disagree": 0}, "on_each_pair's_order": {"agree": 3, "disagree": 0}, "mean_difference": 0.553, "mean_absolute_difference_as_percent_of_the_mean_size": 33.3, "mean_absolute_difference_in_changes_between_members_as_percent_of_their_mean_size": 7.6}}}, {"quantity": "the reaction energy, in eV", "methods_and_checks": ["Plane-wave PAW DFT on slabs in the DFT code, with no zero-point terms. A learned potential proposed the structures, r²SCAN+rVV10 converged them, and any other method is a single point on those. This sort of step missed our check against measurements. Against 6 measured barriers to the desorption of H₂ from Si, Ge and diamond, and of HCl and HBr from Ge, with zero-point terms added and the lowest of our mechanisms for each, r²SCAN+rVV10 was off by 0.33 eV on average (15% of their mean size), and too high in 4. On the same structures the error was 0.34 eV (15%) in HSE06-D3(BJ), 0.43 eV (19%) in rev-vdW-DF2, 0.49 eV (21%) in RPBE. Of 8 differences over 0.3 eV between those cases, r²SCAN+rVV10 had the right sign in 8, and was off by 0.63 eV (39%) on average. Most of the references rest on desorption peaks with an assumed prefactor, and are uncertain by about 15%. The largest misses, on diamond, are each for one mechanism. RPBE has no dispersion term, so can put a state that dispersion binds, as it does a large adsorbed molecule, far too high. The methods' agreement is therefore also counted without it. A value “on a cluster” is a hybrid's on the slab, corrected to the named method on a cluster that is cut from it, and so isn't independent of that hybrid's."], "members": [{"member": "at neighbouring atoms of two dimers in one row (Ge–H and Ge–H)", "r²SCAN+rVV10": 1.65, "HSE06-D3(BJ)": 1.67, "rev-vdW-DF2": 1.18, "RPBE": 1.08, "ωB97M-V on a cluster": 1.8}, {"member": "at neighbouring atoms of two dimers in one row (Ge–H and Si–H)", "r²SCAN+rVV10": 1.98, "HSE06-D3(BJ)": 2.02, "rev-vdW-DF2": 1.78, "RPBE": 1.66}, {"member": "at neighbouring atoms of two dimers in one row (Ge–H and Sn–H)", "r²SCAN+rVV10": 1.22, "HSE06-D3(BJ)": 1.25, "rev-vdW-DF2": 0.77, "RPBE": 0.66, "ωB97M-V on a cluster": 1.39}], "agreement": {"margin": 0.03, "all methods but RPBE and ωB97M-V on a cluster": {"on_each_member's_sign": {"agree": 3, "disagree": 0}, "on_each_pair's_order": {"agree": 3, "disagree": 0}}, "all methods": {"on_each_member's_sign": {"agree": 3, "disagree": 0}, "on_each_pair's_order": {"agree": 3, "disagree": 0}}, "HSE06-D3(BJ) against r²SCAN+rVV10": {"on_each_member's_sign": {"agree": 3, "disagree": 0}, "on_each_pair's_order": {"agree": 3, "disagree": 0}, "mean_difference": 0.03, "mean_absolute_difference_as_percent_of_the_mean_size": 1.9, "mean_absolute_difference_in_changes_between_members_as_percent_of_their_mean_size": 2.6}, "rev-vdW-DF2 against r²SCAN+rVV10": {"on_each_member's_sign": {"agree": 3, "disagree": 0}, "on_each_pair's_order": {"agree": 3, "disagree": 0}, "mean_difference": -0.373, "mean_absolute_difference_as_percent_of_the_mean_size": 23.1, "mean_absolute_difference_in_changes_between_members_as_percent_of_their_mean_size": 35.5}, "RPBE against r²SCAN+rVV10": {"on_each_member's_sign": {"agree": 3, "disagree": 0}, "on_each_pair's_order": {"agree": 3, "disagree": 0}, "mean_difference": -0.483, "mean_absolute_difference_as_percent_of_the_mean_size": 29.9, "mean_absolute_difference_in_changes_between_members_as_percent_of_their_mean_size": 32.9}, "ωB97M-V on a cluster against r²SCAN+rVV10": {"on_each_member's_sign": {"agree": 2, "disagree": 0}, "on_each_pair's_order": {"agree": 1, "disagree": 0}, "mean_difference": 0.16, "mean_absolute_difference_as_percent_of_the_mean_size": 11.1, "mean_absolute_difference_in_changes_between_members_as_percent_of_their_mean_size": 4.7}}}]}